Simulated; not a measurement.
{"formula": "Ag2Ga2Bi", "space_group": "I4/mmm", "property": "optical response and colour of a metal", "method": {"name": "r²SCAN", "program": "dft", "known_error": "In our tests on 21 metals, its reflectance near 633 nm missed the measured one by 4 percentage points in the median, but by 19 to 28 in copper, TiN and AuAl₂, and in an earlier test by 38 in VN."}, "notes": ["The spectrum is that of independent particles, without local fields or spin–orbit coupling. The free electrons' damping isn't calculated, but taken as 0.1 eV. The transitions between bands are smeared by 0.1 eV, and their lifetimes, which would smooth peaks and dips, are left out.", "A reflectance is a flat surface's at normal incidence, and the colour is that of its mirror reflection in daylight. They and ε are means over polarisations. The film is free-standing and has that mean ε, and the sunlight is AM1.5G. The sphere is far smaller than the wavelength, and a value for a range is a mean over photon energy.", "r²SCAN puts the filled d bands of Ag too high, so any transitions from them begin too low, in a true metal by some tenths of an eV.", "The lowest plasmon is taken as the first energy at which ε₁ rises through zero with an ε₂ under 2, or under 5 if that zero is sharp. The strongest peak of energy loss can lie far higher. Over 8 eV ε₁ often grazes zero, so the plasmon can be many eV wide, and another zero could have counted. Its energy hasn't been tested against measurement."], "values": {"unscreened_plasma_energy_of_free_electrons_eV": 7.68, "least_unscreened_plasma_energy_over_polarisations_eV": 5.87, "polarisation_of_plasmon_and_onset": "across c", "lowest_plasmon_eV": 11.43, "interband_onset_eV": null, "reflectance_percent": {"450 nm": 76, "550 nm": 75, "633 nm": 76, "650 nm": 76}, "permittivity_at_633_nm": {"ε1": -22, "ε2": 26}, "interband_ε2": {"0.5 eV": 51, "0.75 eV": 41, "1 eV": 37, "1.25 eV": 41, "1.5 eV": 36, "2 eV": 24, "3 eV": 9.2, "5 eV": 3.4}, "plasmonic_quality_−ε1/ε2_at_633_nm": 0.83, "colour_CIELAB": {"L*": 90, "a*": 1, "b*": 0, "C*": 1}, "sunlight_absorbed_by_an_opaque_piece_percent": 23, "daylight_through_a_10_nm_film_percent": 16, "width_of_hyperbolic_range_eV": 0.0, "absorption_of_a_small_sphere_in_water_um2_per_um3": {"400 to 700 nm": 9.3, "700 to 1350 nm": 2.8}, "mean_interband_ε2_from_800_to_2500_nm": 40}, "structure": {"cell": {"a": 3.971, "c": 13.088}, "sites": [["Ag", "4e", 0, 0, 0.3916], ["Ga", "4d", 0, 0.5, 0.25], ["Bi", "2a", 0, 0, 0]], "relaxed_in": "r²SCAN", "starting_structure": "a calculated one from the Alexandria database"}, "ground_state": {"method": "r²SCAN", "program": "dft", "energy_above_hull_meV_per_atom": 139, "magnetic_order": "none"}, "notes_on_the_results": {"notes": ["The free electrons' plasma energy is 7.68 eV (8.4 across c and 5.9 along c). The plasmon is given for light polarised across c, where the crystal conducts best. With the transitions between bands, the lowest plasmon lies at 11.43 eV, where that polarisation's ε₁ rises through zero and ε₂, with the free electrons' part, is 0.92.", "For light polarised across c, the ε₂ of the transitions between bands is already over 1 at 0.3 eV, the lowest energy that is looked at, so no onset is given. A clear window, in which it stays under 1 just above the plasmon, is looked for only where the plasmon lies under 5 eV.", "At 633 nm, by axis, ε is −28 + 22i across c and −8.5 + 33i along c. Depending on the polarisation, it reflects 81% across c and 66% along c, a contrast of 14 points by the unrounded values.", "The absorption of a small sphere of it in water has no strong, clear peak between 0.5 and 5 eV, but rises to 151 μm² per μm³ by 5 eV. The sphere's plasmon needs ε₁ near −3.5 and a small ε₂."]}, "run_times": {"this_property": ["r²SCAN single point with independent-particle optics (5 atoms, 576 k-points, 72 bands, k·p interpolation between the k-points): 52 s on 4 vCPUs (Intel Xeon)."]}}